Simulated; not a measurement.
{"material": "amorphous LaAlO₃", "defect": "Al in place of La", "method": "These results are calculated by density functional theory, in the hybrid HSE06 unless a key names another functional. The film is modelled by 6 periodic cells, with no surface, which were chosen from 8 for a low energy and a wide gap. First the learned potential PET-MAD-S 1.6 quenched them from the melt at about 60 K/ps, with springs to keep hot anions from pairing. r²SCAN then aged each by keeping whichever of over 100 local disturbances lowered it, and r²SCAN+rVV10 relaxed it to zero stress. Plain r²SCAN then relaxed its atoms once more. Each site is a random La atom of a cell. The film only relaxes about the defect, and isn't melted or annealed with it, so an impurity that was there during growth may be bonded otherwise. Our plane-wave PAW DFT code relaxed each charge at fixed volume and spin, first in r²SCAN (500 eV) from distorted starts and from the neighbouring charges' structures, and then in HSE06 (450 eV) from the best of those, at the k-point (¼, ¼, ¼), with Γ too for the band edges. Spin–orbit coupling and zero-point motion are left out. Charged cells have Kumagai and Oba's correction, and vertical levels that of Gake et al., both in our own code, with the film's dielectric constants from perturbation theory in r²SCAN, at Γ in one to three of its cells.", "known_error": "In our tests, mostly on vacancies, H and main-group guests in oxides and nitrides, a site's thermodynamic level in HSE06 moved by 0.05 eV in VASP at the same structures (root mean square), by 0.2 in a cell four times as large, and by 0.2 with 60% more starts, which moved a mean of six sites by 0.1. Most hardly moved, and a few by 1 eV or more. Those starts moved HSE06's vertical levels by 0.4 eV, and formation energies in both HSE06 and r²SCAN by 0.2, apart from two sites in Si₃N₄. Where we compared them, HSE06's gaps of such cells lay from about 1.5 eV under measured ones (SiO₂ and AlN) to about 1 over (Nb₂O₅), so whether a level near an edge is in a real film's gap isn't settled.", "check_against_measurements": "In HSE06, eleven vertical levels in amorphous oxides were 0.9 eV from measured absorption, photoemission and detrapping energies (root mean square), which misses our bar of 0.6, though an absorption also has the attraction that these leave out. The error in a change was 1.2 eV, against 2.1 for predicting none. HSE06's thermodynamic levels in two silicate glasses failed against redox potentials in melts: under 80% of pairs were in order, and changes were worse than predicting none. A melt compensates each charge and these cells don't, and the errors follow the defect's charge, by about 1 eV for each unit.", "definitions": "A level is the Fermi level at which two relaxed charges are equal in energy, whatever barrier lies between them. A vertical level keeps the atoms of its first charge, and has no attraction between electron and hole. Each method's edges are its own highest filled and lowest empty levels of the same cell with nothing added. They can be tail states, and they and the film's own traps can lie on the miscoordinated atoms that a fast quench leaves. U is the level at which a charge gains an electron less that at which it loses one. It is given only at sites where every carrier is on or beside the defect, and the spin on the Al changes in both steps with no bond between anions made or broken, so its mean needn't be the difference of the mean levels. A carrier counts as spread if under about half of it lies in a sphere of 15 atoms' volume. So small a cell can't hold a shallow, hydrogen-like state. A state with no unpaired electron is spin-restricted. Each method has its own state of each charge, which is the lowest that it found, except that one with a spread carrier has to be 0.7 eV lower to count, and one with a carrier trapped elsewhere 0.5 eV. Charges that weren't tried can be lower, as the film itself can trap further carriers. A bond is any contact within 0.45 Å of the covalent radii's sum that no third atom bridges at over 80°. Formation energies have the Fermi level at the method's own valence edge, and exchange atoms with fcc Al and double hcp La. They leave out what the glass itself gained, where undoing the defect shows a gain. If the Al held all the change, its formal valence would be the charge plus 3. An atom's spin or share is that in its Voronoi cell.", "charges_tried": ["+1", "0", "−1"], "site": "2 of 6", "place_angstrom": [2.59, 9.81, 5.88], "bonds_of_the_La_that_was_there_in_r2scan": "O at 2.30, O at 2.47, O at 2.52, O at 2.52, O at 2.54, O at 2.55, O at 2.77, O at 2.95 Å", "the_host_cells_atoms_by_number_of_bonds_in_r2scan": {"Al": {"4": 21}, "La": {"6": 4, "7": 9, "8": 5, "9": 3}, "O": {"3": 17, "4": 43, "5": 3}}, "structure_before_relaxing_made_from_the_r2scan_host": {"lattice_angstrom": [[11.411, -0.065, 0.473], [-0.072, 11.292, -0.058], [0.481, -0.054, 11.593]], "positions_angstrom": {"Al1": [11.92, 5.52, 1.99], "Al2": [7.65, 8.76, 8.84], "Al3": [3.62, 9.73, 10.02], "Al4": [2.26, 4.85, 5.57], "Al5": [9.8, 1.09, 1.59], "Al6": [4.79, 3.87, 7.69], "Al7": [2.15, 7.43, 3.64], "Al8": [1.24, 0.4, 2.74], "Al9": [10.94, 6.61, 10.83], "Al10": [7.54, 11.59, 9.66], "Al11": [1.24, 2.41, 1.08], "Al12": [5.51, 10.56, 7.52], "Al13": [8.91, 5.59, 6.35], "Al14": [5.72, 2.47, 2.83], "Al15": [5.04, 7.95, 3.65], "Al16": [11.21, 4.38, 7.81], "Al17": [11.03, 9.11, 3.89], "Al18": [5.98, 10.92, 4.45], "Al19": [9.51, 6.64, 3.52], "Al20": [9.07, 0.08, 4.43], "Al21": [2.03, 7.95, 8.75], "La22": [8.03, 2.12, 7.08], "La23": [11.22, 7.58, 7.05], "La24": [10.89, 3.4, 4.6], "La25": [10.33, 2.48, 10.2], "La26": [11.61, 0.79, 6.89], "La27": [4.68, 11.22, 0.88], "La28": [6.4, 4.93, 4.74], "La29": [2.49, 4.85, 9.91], "La30": [4.94, 7.1, 7.62], "La31": [2.52, 1.21, 9.29], "La32": [8.25, 9.52, 1.08], "La33": [7.91, 5.55, 9.33], "La34": [8.18, 4.66, 1.39], "La35": [7.71, 8.44, 5.52], "La36": [4.89, 7.22, 0.02], "La37": [5.85, 3.12, 10.69], "La38": [0.9, 8.65, 0.45], "La39": [3.65, 1.87, 5.25], "La40": [10.57, 10.08, 9.61], "La41": [3.56, 4.71, 2.23], "O42": [9.11, 0.75, 8.87], "O43": [8.82, 0.12, 2.7], "O44": [9.65, 6.81, 5.29], "O45": [10.56, 2.89, 7.22], "O46": [4.68, 3.48, 3.88], "O47": [9.83, 9.89, 4.88], "O48": [9.22, 5.48, -0.69], "O49": [0.68, 5.33, 6.11], "O50": [7.92, 3.22, 9.22], "O51": [4.08, 0.08, 10.56], "O52": [10.43, 5.29, 2.9], "O53": [11.34, 1.49, 2.53], "O54": [7.36, 6.26, 6.75], "O55": [5.52, 7.23, 5.2], "O56": [8.68, 4.12, 5.49], "O57": [3.75, 9.01, 11.64], "O58": [9.81, 11.26, 0.18], "O59": [1.78, 3.25, 4.93], "O60": [10.53, 8.25, 11.41], "O61": [6.6, 7.56, 9.55], "O62": [9.93, 1.41, 5.13], "O63": [9.84, 5.5, 7.81], "O64": [6.07, 9.25, 0.84], "O65": [1.69, 0.32, 4.42], "O66": [11.75, 6.11, 0.35], "O67": [5.41, 0.83, 3.42], "O68": [0.8, 8.3, 4.4], "O69": [10.1, 8.11, 2.78], "O70": [1.58, 6.9, 2.04], "O71": [3.97, 3.02, 9.0], "O72": [4.21, 9.69, 8.34], "O73": [3.37, 7.13, 9.54], "O74": [4.88, 10.88, 5.86], "O75": [2.4, 1.2, 1.7], "O76": [0.5, 7.11, 8.93], "O77": [2.4, 7.83, 7.04], "O78": [4.92, 2.62, 1.3], "O79": [9.18, 8.35, 8.1], "O80": [8.06, 9.93, 10.06], "O81": [2.54, 0.83, 6.97], "O82": [7.84, 6.34, 3.25], "O83": [6.92, 0.94, 11.19], "O84": [3.41, 8.65, 3.8], "O85": [6.45, 0.52, 8.38], "O86": [5.79, 3.03, 6.52], "O87": [11.96, 4.01, 9.31], "O88": [1.6, 2.62, 10.98], "O89": [6.64, 9.19, 7.42], "O90": [9.86, 2.6, 12.53], "O91": [7.56, -0.02, 5.32], "O92": [5.54, 5.1, 8.67], "O93": [6.94, 5.09, 11.51], "O94": [2.67, 5.9, 4.26], "O95": [6.22, 9.33, 3.75], "O96": [4.9, 6.7, 2.41], "O97": [0.39, 9.89, 7.0], "O98": [1.85, 9.47, 9.71], "O99": [3.58, 5.05, -0.03], "O100": [11.72, 0.84, 9.28], "O101": [1.25, 4.02, 1.84], "O102": [11.96, 10.05, 2.72], "O103": [3.56, 4.73, 6.75], "O104": [7.18, 3.36, 3.02], "Al105": [2.59, 9.81, 5.88]}}, "gap_in_hse06_ev": 5.29, "gap_in_r2scan_ev": 4.23, "levels": [{"charges": "+1/0", "above_valence_edge_in_hse06_ev": 1.13, "below_conduction_edge_in_hse06_ev": 4.17, "above_valence_edge_in_r2scan_ev": 0.29, "notes_on_hse06": ["Here a carrier lies mainly on the film's atoms beyond the defect's first neighbours at charge +1, in a trap that the film has anyway or that the defect made."]}, {"charges": "0/−1", "above_valence_edge_in_hse06_ev": 5.03, "below_conduction_edge_in_hse06_ev": 0.26, "above_valence_edge_in_r2scan_ev": 4.17}], "vertical_levels": [{"from_charge": "−1", "to_charge": "0", "above_valence_edge_in_hse06_ev": 2.86, "below_conduction_edge_in_hse06_ev": 2.44}], "states_in_hse06": [{"charge": "+1", "unpaired_electrons": 1, "carriers": "some trapped elsewhere in the film", "lowest_of_the_charges_tried_at_fermi_levels": "below 1.13 eV", "formation_energy_in_r2scan_ev": 2.56, "correction_included_in_hse06_ev": -0.1, "bonds_of_the_added_Al": "O at 1.77, O at 1.78, O at 1.82, O at 1.93 Å", "atoms_with_most_spin": [{"atom": "O64", "spin": 0.91, "from_the_added_atom_angstrom": 6.8, "bonds": "La at 2.38, La at 2.67, La at 2.76 Å"}], "other_minima": [{"uncorrected_energy_over_this_in_hse06_ev": 0.89, "unpaired_electrons": 1, "carriers": "on or beside the defect"}, {"uncorrected_energy_over_this_in_hse06_ev": 1.31, "unpaired_electrons": 1, "carriers": "on or beside the defect"}], "unpaired_electrons_tried_in_either_method": [1], "starts": {"HSE06": 3, "r²SCAN": 12}, "largest_force_ev_per_angstrom": 0.032, "relaxed_positions_of_atoms_that_moved_over_0.15_angstrom": {"Al3": [3.6, 9.94, 10.0], "Al4": [2.47, 4.94, 5.63], "Al5": [9.68, 1.17, 1.54], "Al8": [0.99, 0.45, 2.66], "Al9": [11.01, 6.73, 10.95], "Al12": [5.46, 10.63, 7.3], "Al15": [5.01, 7.91, 3.51], "Al18": [5.91, 10.81, 4.3], "La24": [11.01, 3.23, 4.69], "La25": [10.18, 2.4, 10.15], "La26": [11.33, 0.5, 6.87], "La27": [4.64, 11.4, 0.81], "La31": [2.44, 1.37, 9.15], "La32": [8.54, 9.47, 1.29], "La35": [7.63, 8.38, 5.4], "La36": [4.86, 7.04, -0.14], "La38": [1.19, 8.63, 0.53], "La39": [3.29, 1.5, 4.88], "O45": [10.87, 2.86, 7.06], "O46": [4.6, 3.32, 3.91], "O47": [10.0, 10.04, 5.04], "O48": [9.13, 5.82, -0.53], "O49": [1.02, 5.46, 6.46], "O50": [8.07, 3.25, 9.21], "O51": [3.84, 0.28, 10.61], "O53": [11.27, 1.54, 2.32], "O57": [3.93, 9.09, 11.49], "O58": [9.61, 11.29, 0.18], "O59": [1.96, 3.38, 5.01], "O60": [10.78, 8.39, 11.57], "O62": [9.64, 1.45, 5.25], "O64": [6.23, 9.26, 0.78], "O65": [1.05, 0.88, 4.32], "O67": [5.42, 0.74, 3.24], "O69": [9.9, 8.2, 2.97], "O71": [3.88, 3.12, 8.84], "O72": [3.99, 10.09, 8.24], "O74": [4.83, 10.92, 5.69], "O75": [2.37, 1.19, 1.86], "O77": [2.53, 8.18, 7.17], "O80": [7.91, 9.93, 10.03], "O81": [2.37, 0.37, 6.82], "O83": [6.77, 0.99, 11.01], "O84": [3.44, 8.68, 3.43], "O85": [6.43, 0.54, 8.23], "O86": [5.97, 3.16, 6.56], "O87": [11.87, 3.9, 9.42], "O88": [1.81, 2.64, 11.0], "O90": [9.7, 2.64, 12.46], "O91": [7.5, -0.31, 5.21], "O95": [6.23, 9.26, 3.48], "O96": [4.99, 6.63, 2.27], "O97": [0.53, 9.78, 7.28], "O103": [3.89, 5.01, 6.67], "Al105": [2.34, 9.95, 7.24]}}, {"charge": "0", "unpaired_electrons": 0, "lowest_of_the_charges_tried_at_fermi_levels": "above 1.13 eV and below 5.03 eV", "formation_energy_in_r2scan_ev": 2.86, "bonds_of_the_added_Al": "O at 1.77, O at 1.78, O at 1.82, O at 1.92 Å", "unpaired_electrons_tried_in_either_method": [0], "starts": {"HSE06": 1, "r²SCAN": 15}, "largest_force_ev_per_angstrom": 0.029, "relaxed_positions_of_atoms_that_moved_over_0.15_angstrom": {"Al3": [3.51, 9.92, 10.04], "Al4": [2.44, 4.95, 5.6], "Al5": [9.66, 1.11, 1.51], "Al8": [0.95, 0.46, 2.67], "Al10": [7.48, 11.61, 9.51], "Al12": [5.38, 10.66, 7.35], "Al16": [11.37, 4.38, 7.82], "La24": [11.01, 3.24, 4.68], "La25": [10.18, 2.49, 10.11], "La26": [11.28, 0.54, 6.91], "La31": [2.44, 1.37, 9.19], "La32": [8.27, 9.43, 1.26], "La39": [3.23, 1.49, 4.81], "La40": [10.45, 10.06, 9.74], "O45": [10.85, 2.89, 7.07], "O46": [4.59, 3.3, 3.91], "O47": [9.9, 9.99, 4.99], "O49": [0.96, 5.47, 6.37], "O51": [3.81, 0.24, 10.67], "O53": [11.25, 1.52, 2.28], "O58": [9.59, 11.2, 0.18], "O59": [1.94, 3.38, 4.98], "O62": [9.66, 1.45, 5.22], "O65": [0.98, 0.87, 4.34], "O67": [5.41, 0.71, 3.24], "O69": [9.96, 8.14, 2.89], "O71": [3.92, 3.08, 8.87], "O72": [3.9, 10.14, 8.28], "O74": [4.78, 10.97, 5.73], "O75": [2.35, 1.25, 1.97], "O77": [2.49, 8.22, 7.15], "O80": [7.98, 9.97, 9.92], "O81": [2.32, 0.4, 6.82], "O83": [6.81, 0.97, 11.0], "O84": [3.47, 8.68, 3.49], "O85": [6.4, 0.55, 8.24], "O86": [5.96, 3.19, 6.54], "O88": [1.86, 2.67, 11.03], "O89": [6.41, 9.18, 7.41], "O90": [9.68, 2.58, 12.41], "O91": [7.48, -0.16, 5.29], "O96": [5.02, 6.61, 2.36], "O97": [0.49, 9.8, 7.28], "O103": [3.81, 4.99, 6.71], "Al105": [2.3, 9.99, 7.22]}}, {"charge": "−1", "unpaired_electrons": 1, "carriers": "on or beside the defect", "lowest_of_the_charges_tried_at_fermi_levels": "above 5.03 eV", "formation_energy_in_r2scan_ev": 7.02, "correction_included_in_hse06_ev": 0.32, "bonds_of_the_added_Al": "O at 1.79, O at 1.82, O at 1.84 Å", "atoms_with_most_spin": [{"atom": "Al105", "spin": 0.52}], "unpaired_electrons_tried_in_either_method": [1], "starts": {"HSE06": 2, "r²SCAN": 15}, "largest_force_ev_per_angstrom": 0.015, "relaxed_positions_of_atoms_that_moved_over_0.15_angstrom": {"Al4": [2.45, 4.96, 5.65], "Al5": [9.64, 1.17, 1.5], "Al8": [0.94, 0.48, 2.68], "Al9": [11.0, 6.77, 10.92], "La24": [11.03, 3.22, 4.68], "La25": [10.21, 2.39, 10.15], "La26": [11.23, 0.57, 6.92], "La27": [4.83, 11.18, 0.83], "La35": [7.63, 8.37, 5.37], "La38": [1.16, 8.64, 0.54], "La39": [3.21, 1.48, 4.89], "O42": [9.15, 0.72, 8.68], "O45": [10.87, 2.9, 7.08], "O46": [4.55, 3.31, 3.92], "O47": [9.92, 10.05, 4.99], "O48": [9.09, 5.9, -0.53], "O49": [1.02, 5.47, 6.51], "O51": [3.99, 0.2, 10.65], "O53": [11.24, 1.53, 2.26], "O57": [3.92, 9.01, 11.59], "O58": [9.57, 11.35, 0.09], "O59": [1.94, 3.41, 5.02], "O60": [10.78, 8.42, 11.58], "O62": [9.62, 1.49, 5.22], "O65": [0.91, 1.03, 4.32], "O67": [5.37, 0.72, 3.3], "O68": [0.66, 8.17, 4.35], "O69": [9.83, 8.2, 2.95], "O71": [3.88, 3.06, 8.83], "O72": [4.41, 9.73, 8.49], "O75": [2.33, 1.22, 1.93], "O76": [0.5, 7.27, 8.97], "O77": [2.5, 8.29, 7.09], "O81": [2.35, 0.44, 6.88], "O84": [3.42, 8.62, 3.35], "O86": [5.95, 3.21, 6.57], "O87": [11.81, 4.02, 9.48], "O88": [1.86, 2.61, 10.97], "O90": [9.69, 2.67, 12.45], "O91": [7.48, -0.18, 5.24], "O92": [5.6, 5.08, 8.8], "O96": [5.04, 6.56, 2.37], "O97": [0.42, 9.81, 7.12], "O103": [3.85, 5.04, 6.71], "Al105": [2.14, 9.95, 6.49]}}]}